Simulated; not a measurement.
{"formula": "CaPtCuSi2", "space_group": "I-4m2", "property": "surface energy and work function", "of": {"face": "(0 0 1)", "termination": "half a plane of Ca, with Si at 1.20 Å beneath it as cut"}, "method": {"name": "r²SCAN on a slab", "program": "dft", "known_error": "In our r²SCAN tests, work functions were 0.2 eV too low on average and up to 0.7 (37 faces of 16 crystals), and five elements' mean surface energies within 21% of measurement; compounds' are untested."}, "notes": ["The surface stress is rough: in our test on one face of a metal, it went from 0.8 to 1.9 N/m with the mesh and the thickness.", "The cut leaves half of one plane on each side, and a face that ends in a whole plane can have very different values.", "The cut breaks 23.6 Ca–Si (3.15 Å), 11.8 Ca–Cu (3.21 Å), 11.8 Ca–Pt (3.21 Å) and 5.9 Si–Si (2.39 Å) bonds per nm², for the two new faces together.", "The slab is bare and stoichiometric. A learned potential (PET-OMat) chose its cut and starting positions, from which r²SCAN relaxed it. A reconstruction may have been missed, and no other thickness was tried.", "The values leave out spin–orbit coupling."], "structure": {"cell": {"a": 4.116, "c": 9.878}, "sites": [["Ca", "2a", 0, 0, 0], ["Pt", "2c", 0, 0.5, 0.25], ["Cu", "2d", 0, 0.5, 0.75], ["Si", "4e", 0, 0, 0.379]], "relaxed_in": "r²SCAN", "starting_structure": "a calculated one from the Alexandria database", "slab": {"atoms": 30, "thickness_A": 14.8, "surface_cell": {"a": 5.82, "b": 5.82, "gamma": 90.0}}}, "values": {"surface_energy_J_per_m2": 1.47, "work_function_eV": 2.22, "tensile_surface_stress_averaged_over_directions_N_per_m": 0.1, "outer_atoms_move_out_from_slab_middle_A": {"Ca": -0.26}}, "ground_state": {"method": "r²SCAN", "program": "dft", "energy_above_hull_meV_per_atom": 13, "magnetic_order": "none"}, "notes_on_the_results": {"notes": ["Another cut of this face gives 1.43 J/m², as the mean of its two sides.", "Another cut of this face gives 1.46 J/m², as the mean of its two sides."]}, "run_times": {"this_property": ["The learned potential PET-OMat, first guess at the structure, which DFT may not use (5 atoms): 26 s on 4 vCPUs (AMD EPYC).", "The learned potential PET-OMat, screening and relaxations of candidate slabs, 3 runs (at most 112 atoms): from 37 s (1 face) to 3.8 min (13 faces) on 16 vCPUs (AMD EPYC), summing to 5.1 min.", "r²SCAN relaxation in a fixed cell, 6 runs (cell with vacuum): from 29 s (20 atoms, 81 k-points, 5 steps) to 3.3 min (40 atoms, 35 k-points, 6 steps) on 16 vCPUs, summing to 7.7 min.", "r²SCAN single point, 9 runs: from 28 s (15 atoms, 196 k-points, cell with vacuum) to 4.0 min (40 atoms, 70 k-points, cell with vacuum) on 16 vCPUs, summing to 12 min.", "r²SCAN single point, 3 runs (5 atoms): from 26 s (14×14×14 k-mesh) to 2.3 min (2,548 k-points) on 4 vCPUs (Intel Xeon), summing to 4.2 min.", "Together these used 6.8 vCPU-hours.", "These runs were for 6 cuts of its faces together."]}}